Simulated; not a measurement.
{"formula": "TaVO4", "space_group": "I4_1md", "property": "surface energy and band edges", "of": {"face": "(3 1 0)", "terminations": ["2 O, with 2 O at 0.21 Å, TaV at 0.42 Å and 2 O at 0.83 Å beneath it as cut", "2 O, with TaV at 1.25 Å beneath it as cut"]}, "method": {"name": "r²SCAN+U (U = 1 eV on V) on a slab", "program": "dft"}, "notes": ["The cut isn't flat, but goes round some atoms.", "The cut breaks 6.3 Ta–O (2.00 Å) and 6.3 V–O (1.98 Å) bonds per nm², for the two new faces together.", "The slab's two sides differ, so its energy and stress are their means, and any pair of numbers is in the order of the terminations.", "With a U, the d or f electrons at a face may have several states, and no other was sought.", "The slab is bare and stoichiometric. A learned potential (PET-OMat) chose its cut.", "The values leave out spin–orbit coupling.", "The remaining notes are on the crystal's structure and ground state.", "In our tests on oxides, the gap in r²SCAN with a U missed measured ones by 0.5 eV on average, and was about as often too wide as too narrow.", "r²SCAN+U can choose the wrong magnetic order, or give one to a crystal that really has none."], "caution": "Some of these results are doubtful; see the notes after them.", "values": {"mean_surface_energy_J_per_m2": null, "ionisation_energy_eV": null, "electron_affinity_eV": null}, "structure": {"cell": {"a": 6.614, "c": 6.091}, "sites": [["Ta", "4a", 0, 0, 0], ["V", "4a", 0, 0, 0.4883], ["O", "8b", 0, 0.2991, 0.4809], ["O", "8b", 0, 0.3022, 0.9947]], "relaxed_in": "r²SCAN+U (U = 1 eV on V)", "starting_structure": "a calculated one from the Materials Project", "slab": {"atoms": 96, "thickness_A": 16.7, "surface_cell": {"a": 6.09, "b": 10.89, "gamma": 106.2}}}, "ground_state": {"method": "r²SCAN+U", "program": "dft", "energy_above_hull_meV_per_atom": 0, "magnetic_order": "ferromagnetic"}, "notes_on_the_results": {"notes": ["As cut, the slab has an electric field inside, from a polar cut or from charge that passes between its sides, and it wasn't relaxed. Another termination of this face needn't have one. Such a field tilts a slab's levels, and makes its energy depend on its thickness. So its figures are unreliable, and none is given as a value."], "on_the_method": {"known_error": "None applies, since it gives no value."}}, "run_times": {"this_property": ["The learned potential PET-OMat, first guess at the structure, which DFT may not use (12 atoms): 10 s on 4 vCPUs (AMD EPYC).", "The learned potential PET-OMat, screening and relaxations of candidate slabs, 4 runs (at most 96 atoms): from 68 s (1 face) to 4.3 min (13 faces) on 16 vCPUs, summing to 9.2 min.", "r²SCAN+U relaxation in a fixed cell, 7 runs (spin-polarised): from 22 s (12 atoms, 96 k-points, 5 steps) to 3.9 min (72 atoms, 16 k-points, cell with vacuum, 7 steps) on 16 vCPUs (AMD EPYC), summing to 11 min.", "r²SCAN+U single point, 5 runs (12 atoms, spin-polarised): from 14 s (128 k-points) to 47 s (275 k-points) on 4 vCPUs (AMD EPYC), summing to 2.1 min.", "r²SCAN+U single point, 10 runs (spin-polarised): from 20 s (36 atoms, 9 k-points, cell with vacuum) to 10 min (96 atoms, 8 k-points, cell with vacuum) on 16 vCPUs (AMD EPYC), summing to 24 min.", "r²SCAN+U single point, 2 runs (spin-polarised, cell with vacuum): 9.2 min (72 atoms, 70 k-points) and 21 min (96 atoms, 45 k-points) on 32 vCPUs (AMD EPYC).", "r²SCAN+U single point with band energies, 2 runs (spin-polarised, cell with vacuum): 2.9 min (60 atoms, 16 k-points, bands at 38 k-points) and 3.8 min (72 atoms, 25 k-points, bands at 20 k-points) on 16 vCPUs (AMD EPYC).", "r²SCAN+U single point with band energies (12 atoms, 4×4×4 k-mesh, bands at 1 k-point, spin-polarised): 10 s on 4 vCPUs (AMD EPYC).", "HSE06 single point with band energies (12 atoms, 4×4×4 k-mesh, bands at 7 k-points, spin-polarised): 40 s on 16 vCPUs (Intel Xeon).", "HSE06 single point, 2 runs (9 k-points, spin-polarised, cell with vacuum): 16 min (36 atoms) and 37 min (48 atoms) on 16 vCPUs (AMD EPYC).", "Together these used 44 vCPU-hours.", "These runs were for 4 cuts of its faces together."]}}